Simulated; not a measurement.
{"formula": "LiSn2SeS3", "space_group": "R-3m", "property": "orbital make-up of the electronic states", "method": {"name": "r²SCAN, with Löwdin's projections of the states", "program": "our DFT code", "known_error": "In our tests on 61 crystals, our DFT code and VASP agreed within 0.05 eV on a centre and 1 point on a share nine times in ten, but another choice of orbitals often changes a share by 10 to 60% of itself, and typically moves a centre by 0.1 eV, or by 0.3 for an early metal's d and 0.7 for a metal's p."}, "notes": ["Our DFT code projects the states on free atoms' orbitals, made orthogonal by Löwdin's method, and our own script averages over energy, so counts and shares are approximate.", "A shell's centre is the mean energy of the middle 80% of its filled states, over all its element's atoms, and its marks are the means around their 10% and 90% points. Its count includes its share of the bonds, so a formally empty shell has one too.", "Energies are from the Fermi level, and states are counted down to −17 eV. A shell may have gaps between its marks, so its centre is a mean and needn't be a level. Weight in a distant band can pull a mark far out, and the centre too.", "Densities of states are of both spins, and are converged to about 5%, except beside narrow peaks and in dips. Those at the Fermi level are averaged over about 0.1 eV, so beside a steep edge they take in its tail.", "The rest of the states lies in shells that aren't named, such as most elements' outer s, or in no orbital, as between the atoms. Most metals' empty p shells aren't projected on, so their neighbours' counts and shares take in part of that weight.", "These states are calculated without spin–orbit coupling, which would split Se 4p and Sn 5p."], "values": {"filled_shells": {"Sn 5s": {"electrons_per_atom": 1.4, "centre_eV": -7.97, "lower_mark_eV": -13.7, "upper_mark_eV": -1.9}, "Sn 5p": {"electrons_per_atom": 1.9, "centre_eV": null, "lower_mark_eV": null, "upper_mark_eV": -3.3}, "Se 4p": {"electrons_per_atom": 4.6, "centre_eV": -3.47, "lower_mark_eV": -6.5, "upper_mark_eV": -2.1}, "S 3p": {"electrons_per_atom": 4.7, "centre_eV": -3.63, "lower_mark_eV": -6.5, "upper_mark_eV": -2.1}}, "states_at_the_fermi_level_per_eV_per_atom": 0.35, "mean_states_per_eV_per_atom_in_ranges_from_the_fermi_level": {"−1.5 to 0 eV": 0.095, "−0.3 to 0 eV": 0.29, "0 to 0.3 eV": 0.34, "0 to 1.5 eV": 0.29}, "shares_at_the_fermi_level_percent": {"S 3p": 51, "Sn 5s": 34, "Se 4p": 7, "Sn 5p": 2, "the rest": 6}, "states_at_the_fermi_level_per_eV_per_atom_of_its_element": {"Sn 5s": 0.42, "Sn 5p": 0.02, "Se 4p": 0.16, "S 3p": 0.42}}, "structure": {"cell": {"a": 7.66, "c": 19.32}, "sites": [["Li", "6c", 0, 0, 0.3918], ["Sn", "3a", 0, 0, 0], ["Sn", "9d", 0.5, 0, 0.5], ["Se", "6c", 0, 0, 0.2505], ["S", "18h", 0.1595, 0.8405, 0.0928]], "relaxed_in": "r²SCAN", "starting_structure": "a calculated one from the Alexandria database"}, "ground_state": {"method": "r²SCAN", "program": "our DFT code", "energy_above_hull_meV_per_atom": 48, "magnetic_order": "none"}, "notes_on_the_results": {"notes": ["Part of Sn 5p lies far down, among the s bands, which pull its lower mark down to −14.1 eV, and can pull its centre too, which comes out at −6.63 eV, so neither is given as a value.", "Within 1.5 eV of the Fermi level the density of states, per eV and atom and averaged over about 0.1 eV, is highest (0.57) at +0.80 eV. It stays above half of that from +0.33 to +0.97 eV. Within 1.5 eV of the Fermi level it is lowest (0.000) at the upper end of that range."]}, "run_times": {"this_property": ["Our DFT code, r²SCAN single point with density of states (14 atoms, 6×6×6 k-mesh, 11×11×11 k-mesh for the density of states): 41 s on 16 vCPUs (Intel Xeon)."]}}